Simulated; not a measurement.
{"formula": "Co3(BO3)(PO4)", "space_group": "Cm", "property": "a calculation that gave no result", "of": {"calculation": "the dielectric response"}, "method": {"name": "the dielectric response, for the crystal as relaxed in r²SCAN+U (U = 2.3 eV on Co)", "program": "dft"}, "notes": ["Perturbation theory here doesn't take r²SCAN+U with spin. So this calculation moves atoms for the vibrations and the Born charges, and takes the electronic permittivity from HSE06, or failing that from PBEsol. It also repeats the whole in PBEsol, for comparison.", "The remaining notes are on the crystal's structure and ground state.", "In our tests on oxides, the gap in r²SCAN with a U missed measured ones by 0.5 eV on average, and was about as often too wide as too narrow.", "r²SCAN+U can choose the wrong magnetic order, or give one to a crystal that really has none."], "structure": {"cell": {"a": 9.823, "b": 12.694, "c": 4.899, "beta": 119.7}, "sites": [["Co", "4b", 0, 0.1106, 0], ["Co", "4b", 0.0176, 0.3578, 0.0544], ["Co", "4b", 0.1921, 0.2457, 0.693], ["B", "4b", 0.3593, 0.2829, 0.3561], ["P", "2a", 0.1898, 0, 0.693], ["P", "2a", 0.6527, 0, 0.7145], ["O", "2a", 0.044, 0, 0.7344], ["O", "2a", 0.1403, 0, 0.3417], ["O", "2a", 0.5669, 0, 0.9072], ["O", "2a", 0.8315, 0, 0.9358], ["O", "4b", 0.1061, 0.4002, 0.5111], ["O", "4b", 0.209, 0.2797, 0.1096], ["O", "4b", 0.2864, 0.0997, 0.8502], ["O", "4b", 0.3888, 0.2781, 0.6622], ["O", "4b", 0.4845, 0.2858, 0.3001]], "relaxed_in": "r²SCAN+U (U = 2.3 eV on Co)", "starting_structure": "a measured one from the Crystallography Open Database"}, "ground_state": {"method": "r²SCAN+U", "program": "dft", "energy_above_hull_meV_per_atom": 5, "magnetic_order": "antiferromagnetic"}, "notes_on_the_results": {"notes": ["It was stopped before it finished."]}, "run_times": {"this_calculation": ["r²SCAN+U finite-difference Γ-point phonons with their ground state, unfinished (48 atoms, 3×3×3 k-mesh, spin-polarised): 5.0 h on 16 vCPUs (AMD EPYC)."]}}